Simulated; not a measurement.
{"formula": "La2AgAu3Sn4", "space_group": "P-4m2", "property": "electric field gradients and quadrupole couplings", "method": {"name": "r²SCAN", "program": "dft", "known_error": "These runs use's own PAW data, which differ from the ground state's."}, "notes": ["The gradients are for atoms at rest. Vzz is the tensor's principal value of largest size. A coupling is the size of eQVzz/h, for the isotope's tabulated quadrupole moment Q (Stone, IAEA, INDC(NDS)-0833, 2021). A site's number counts its element's sites in the structure's order.", "Spin–orbit coupling is left out, which can move the gradients at and beside Au and Sn. In our tests it moved some heavy elements' by next to nothing, and Bi's in Bi₂Se₃ by over half."], "caution": "Some of these results are doubtful; see the notes after them.", "structure": {"cell": {"a": 4.619, "c": 11.468}, "sites": [["La", "2g", 0, 0.5, 0.2387], ["Ag", "1a", 0, 0, 0], ["Au", "1b", 0.5, 0.5, 0], ["Au", "2g", 0, 0.5, 0.6378], ["Sn", "1c", 0.5, 0.5, 0.5], ["Sn", "1d", 0, 0, 0.5], ["Sn", "2g", 0, 0.5, 0.8686]], "relaxed_in": "r²SCAN", "starting_structure": "a calculated one from the Alexandria database"}, "values": {"sites": {"La": {"Vzz_1e21_V_per_m2": 5.08, "asymmetry": 0.15, "isotope": "139La", "quadrupole_coupling_size_MHz": 25.3, "highest_NQR_line_MHz": 5.41}, "Ag": {"Vzz_1e21_V_per_m2": -4.9, "asymmetry": 0.0}, "Au1": {"Vzz_1e21_V_per_m2": -10.8, "asymmetry": 0.0, "Vzz_axis": "along c", "isotope": "197Au", "quadrupole_coupling_size_MHz": 143, "highest_NQR_line_MHz": 71.3}, "Au2": {"Vzz_1e21_V_per_m2": -6.26, "asymmetry": 0.09, "Vzz_axis": "along c (towards a neighbouring Sn)", "isotope": "197Au", "quadrupole_coupling_size_MHz": 82.8, "highest_NQR_line_MHz": 41.5}, "Sn1": {"Vzz_1e21_V_per_m2": -13.6, "asymmetry": 0.0}, "Sn2": {"Vzz_1e21_V_per_m2": -13.7, "asymmetry": 0.0}, "Sn3": {"Vzz_1e21_V_per_m2": -3.43, "asymmetry": 0.54}}}, "ground_state": {"method": "r²SCAN", "program": "dft", "energy_above_hull_meV_per_atom": 1, "magnetic_order": "none"}, "notes_on_the_results": {"notes": ["At Au2, a coarser mesh of k-points changes the gradient by 6%.", "By Löwdin's projections in the DFT code, Au1's d orbitals hold 9.64 electrons, and dxy + dx²−y² − (dxz + dyz)/2 − dz² is +0.03, with z along the axis of Vzz; Au2's d orbitals hold 9.60 electrons, and dxy + dx²−y² − (dxz + dyz)/2 − dz² is +0.01, with z along the axis of Vzz. These counts move charge from anions to cations, so they compare only between sites with like neighbours, and to about 0.03 electron. A positive imbalance makes Vzz more positive, but uneven p orbitals, which aren't counted, often outweigh it.", "The gradient at Au1 and Au2 is less sure than the known error says. Those of linear gold(I) were 11 to 38% too small, and those of square-planar gold(III) up to 1.9 mm/s off, most of all where the measured one is near zero.", "At La, Ag, Sn1, Sn2 and Sn3, a coarser mesh of k-points may change the gradient by up to a quarter, or by 0.04 × 10²¹ V/m² where it is small."]}, "run_times": {"this_property": ["r²SCAN single point with electric field gradients (10 atoms, 1,620 k-points): 1.9 min on 4 vCPUs (Intel Xeon).", "r²SCAN single point with electric field gradients on a coarser k-mesh as a check (10 atoms, 768 k-points): 2.4 min on 4 vCPUs (Intel Xeon).", "r²SCAN single point (10 atoms, 384 k-points): 61 s on 4 vCPUs (AMD EPYC).", "Together these used 22 vCPU-minutes."]}}